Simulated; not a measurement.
{"formula": "Ag3ReBr2F6", "space_group": "C2/m", "property": "magnetic ground state among collinear orders", "method": {"name": "r²SCAN", "program": "dft", "known_error": "On insulators without a U in our tests, it told rightly whether a magnet has a net moment or is an antiferromagnet in 124 of 135, missed measured ordered moments by 0.4 μB on average, and gave an order to 9 of 22 that really have none. Its competing phases and elements may have used any of our builds. Put on one zero, their energies agreed within 0.13 meV per atom in nine of ten, but about one magnetic run in fifty ended in another state."}, "notes": ["The moments are spins alone, and a site's is that within a sphere whose radius is about 0.4 of its atom's shortest bond. That holds only a third to three quarters of a 4d or 5d ion's spin.", "A label such as F1 counts that element's sites, in the structure's order.", "The values with spin–orbit coupling rest on a further run, with no atom moved and the spins started along c. All the others leave it out.", "The magnetic orders were compared without spin–orbit coupling, which is strong on Re, and can change which is lowest."], "caution": "Some of these results are doubtful; see the notes after them.", "structure": {"cell": {"a": 13.75, "b": 7.13, "c": 4.591, "beta": 91.29}, "sites": [["Ag", "2a", 0, 0, 0], ["Ag", "4f", 0.25, 0.25, 0.5], ["Re", "2d", 0, 0.5, 0.5], ["Br", "4i", 0.1849, 0, 0.1354], ["F", "4i", 0.3823, 0, 0.7135], ["F", "8j", 0.0595, 0.311, 0.7309]], "relaxed_in": "r²SCAN", "starting_structure": "a calculated one from the Alexandria database"}, "values": {"magnetic_order": "antiferromagnetic", "kind_of_order_is_decided_in_this_method": false, "net_moment_μB_per_formula_unit": 0.0, "site_moments_μB": {"Re": [0.93, -0.93], "F1": [0.07, -0.07], "F2": [0.05, -0.05]}, "with_spin_orbit": {"sizes_of_spin_moments_μB": {"Re": 0.9}}, "without_it_on_the_same_k_points": {"sizes_of_spin_moments_μB": {"Re": 0.93}}, "list_of_orders": [{"order": "the ground state's order (spins opposed in all of the Re–Re pairs at 4.59 Å, none at 7.13 Å and none at 7.74 Å)", "energy_meV_per_magnetic_atom": -0.9}, {"order": "spins opposed in all of the Re–Re pairs at 4.59 Å, all at 7.13 Å and half at 7.74 Å", "energy_meV_per_magnetic_atom": -0.5}, {"order": "spins opposed in all of the Re–Re pairs at 4.59 Å, none at 7.13 Å and all at 7.74 Å", "energy_meV_per_magnetic_atom": -0.4}, {"order": "parallel spins", "energy_meV_per_magnetic_atom": 0}]}, "ground_state": {"method": "r²SCAN", "program": "dft", "energy_above_hull_meV_per_atom": 0}, "notes_on_the_results": {"notes": ["By their coarse meshes of k-points, the list's energies can be several meV off.", "The magnetic order is undecided, since the lowest states are too close to rank with confidence. One of them has a net moment of 2.0 μB per formula unit, and the values are for another. Spins are opposed in all of the Re–Re pairs at 4.59 Å. The spins form alternating (001) layers, 4.6 Å apart.", "This is the lowest state found from 11 collinear starts. The list's distances and energies, per Re, are from rougher runs with fewer k-points, on the structure relaxed from parallel spins. With the full k-points, and relaxed only where that promised a gain, this state lies 0.9 meV per Re below parallel spins. Relaxing this order promised next to no gain, so its structure is the one to which the parallel start relaxed. The gap depends on the order: in r²SCAN and on the same k-points, another state, with a net moment of 2.0 μB per formula unit, has a gap that is 0.06 eV narrower. In the rougher runs, an opposed order at −0.5 meV per Re has a gap in r²SCAN that is 0.15 eV wider than parallel spins'. The list leaves out further states, from +0.5 up.", "Without a U, the gap in r²SCAN of a compound with moments on an open d shell can be several times too narrow."]}}